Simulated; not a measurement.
{"formula": "HoNiB4", "space_group": "I4/mmm", "property": "relaxed structure and formation energy", "method": {"name": "r²SCAN", "program": "our DFT code", "known_error": "On compounds of trivalent lanthanides with 4f in the core in our tests, it missed measured volumes by 1.5% and five formation enthalpies by 0.1 eV per atom on average. Its competing phases and elements may have used one too. Put on one zero, their energies agreed within 0.13 meV per atom in nine of ten, but about one magnetic run in fifty ended in another state."}, "notes": ["A learned potential took the relaxation's first steps, and DFT finished it. No distortion of lower symmetry was looked for, except any that an order of spins or orbitals brings, so the crystal may be unstable against one.", "The hull is built from a list of measured and predicted phases of these elements, in the same method. Most of those were relaxed by a learned potential and then loosely by DFT, which in a few left the potential's cell as it was.", "The states at the Fermi level are averaged over about 0.1 eV.", "A label such as Ho1 counts that element's sites, in the structure's order.", "Ho is calculated as trivalent, with its 4f electrons held in the core, so their moment and levels are left out. Its PAW file is pslibrary's, regenerated with an added f projector that was set by agreement with VASP.", "Holding 4f in the core leaves false steps in formation energy from one lanthanide to the next. The energy above the hull mostly cancels these steps. A frozen 4f shell overstates the lanthanides' contraction. In our r²SCAN tests against measured cells, insulators' volumes were typically 2% too large with Pr or Nd and 1 to 2% too small with Dy to Tm, against 0.5% too large with Y, La or Lu."], "values": {"formation_energy_eV_per_atom": -0.646, "energy_above_hull_meV_per_atom": 0, "band_gap_eV": 0.0, "states_at_fermi_level_per_eV_per_atom": 0.28, "unenhanced_sommerfeld_coefficient_mJ_per_K2_per_mol_of_atoms": 0.65, "density_g_per_cm3": 7.47, "volume_Å3_per_atom": 9.88, "magnetic_order_without_4f_moments": "none", "dimensions_of_bonding": 3, "is_polar": false, "nearest_neighbours_Å": {"B–B": 1.67, "Ni–B": 2.06, "Ho–B": 2.75}, "neighbours": {"Ho1": "16 B (8 at 2.78 and 8 at 2.83 Å) and 4 Ni at 2.94 Å", "Ho2": "16 B (4 at 2.75, 8 at 2.82 and 4 at 2.86 Å), 4 Ni at 3.03 Å and 1 Ho at 3.46 Å", "Ni": "6 B (2 at 2.06 and 4 at 2.17 Å), 2 Ni at 2.41 Å and 4 Ho (2 at 2.94 and 2 at 3.03 Å) [2 more B at 2.90 Å]", "B1": "4 B (1 at 1.67 and 3 at 1.74 Å), 1 Ni at 2.06 Å and 4 Ho (2 at 2.82 and 2 at 2.83 Å)", "B2": "3 B (1 at 1.69 and 2 at 1.74 Å), 2 Ni at 2.17 Å and 4 Ho (1 at 2.75, 2 at 2.78 and 1 at 2.86 Å)"}, "lowest_mixture_of_other_formulas": [{"formula": "Ho4NiB14", "space_group": "P4/mnc", "share_of_atoms": 0.784, "formation_energy_eV_per_atom": -0.702, "structure_is_from": "the Materials Project"}, {"formula": "Ni4B3", "space_group": "Pnma", "share_of_atoms": 0.185, "formation_energy_eV_per_atom": -0.283, "structure_is_from": "the Materials Project"}, {"formula": "HoNi12B6", "space_group": "Cmc2_1", "share_of_atoms": 0.031, "formation_energy_eV_per_atom": -0.401, "structure_is_from": "the Materials Project"}], "energy_above_that_mixture_meV_per_atom": -32}, "structure": {"cell": {"a": 7.482, "c": 8.476}, "sites": [["Ho", "4d", 0, 0.5, 0.25], ["Ho", "4e", 0, 0, 0.2961], ["Ni", "8i", 0.2276, 0, 0], ["B", "16l", 0.2238, 0.3883, 0], ["B", "16m", 0.2327, 0.2327, 0.1526]], "relaxed_in": "r²SCAN", "before_relaxation": {"source": "a calculated one from the Materials Project", "space_group": "I4/mmm", "cell": {"a": 7.485, "c": 8.479}, "sites": [["Ho", "4d", 0, 0.5, 0.25], ["Ho", "4e", 0, 0, 0.2958], ["Ni", "8i", 0.2275, 0, 0], ["B", "16l", 0.2239, 0.3883, 0], ["B", "16m", 0.2329, 0.2329, 0.1527]]}}, "notes_on_the_results": {"notes": ["The formation energy is relative to hcp Ho (taken without spin, though weak 5d moments would lower it by about 20 meV per atom), ferromagnetic fcc Ni and α-rhombohedral B.", "Learned potentials relaxed some other structures of this formula and put them higher, and DFT didn't calculate them. The nearest is in space group Pbam, and is estimated to lie about 65 meV per atom higher.", "The relaxed crystal is itself among the listed phases, one from the Materials Project, and the Materials Project or the COD lists a sample in its space group.", "No lower state came from starting with parallel or opposed spins."]}, "run_times": {"relaxation_and_ground_state": ["The learned potential PET-OMat, first guess at the structure, which DFT may not use (24 atoms): 10 s on 4 vCPUs (Intel Xeon).", "Our DFT code, r²SCAN single point, 2 runs (24 atoms): 12 s (192 k-points, light settings) and 17 s (45 k-points, spin-polarised) on 4 vCPUs (AMD EPYC).", "Our DFT code, r²SCAN single point, 9 runs: from 9 s (24 atoms, 192 k-points, spin-polarised, light settings) to 31 s (48 atoms, 96 k-points, spin-polarised, light settings) on 16 vCPUs (AMD EPYC), summing to 2.6 min.", "Our DFT code, r²SCAN relaxation (24 atoms, 192 k-points, 6 steps): 13 s on 16 vCPUs (AMD EPYC).", "Our DFT code, r²SCAN single point with band energies (24 atoms, 192 k-points, bands at 106 k-points): 14 s on 16 vCPUs (AMD EPYC).", "Together these used 51 vCPU-minutes."]}}